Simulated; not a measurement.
{"formula": "Bi4Ge3O12", "space_group": "I-43d", "property": "the elastic constants, and the bulk, shear and Young's moduli", "method": {"name": "small strains, starting from the crystal as relaxed in revTPSS", "program": "VASP 6.6.1", "run_in": "revTPSS", "as_run": ["VASP strained the relaxed crystal, in revTPSS."], "in_general": "The cell is strained slightly along each independent direction, its atoms are relaxed, and the elastic constants are read from the stresses, in the ground state's own method and magnetic order. The moduli are Hill's means for a dense polycrystal at 0 K. They say how a perfect crystal gives at first, and nothing of when it yields or breaks. Our DFT code, VASP or ABINIT gives the forces and stresses, and our own scripts fit the constants to them. Outside our DFT code they also relax the atoms, and they correct VASP's stress for its cutoff."}, "notes": ["VASP strained the relaxed crystal, in revTPSS."], "values": {"bulk_modulus_in_GPa": 52, "shear_modulus_in_GPa": 42, "Young's_modulus_in_GPa": 100}, "structure": {"cell": {"a": 10.557}, "sites": [["Bi", "16c", 0.0852, 0.0852, 0.0852], ["Ge", "12a", 0.375, 0, 0.25], ["O", "48e", 0.0398, 0.1256, 0.6765]], "relaxed_in": "revTPSS", "starting_structure": "a measured one from the Crystallography Open Database"}, "notes_on_the_results": {"notes": ["Elastic constants in GPa (atoms relaxed under strains of about 1%): C₁₁ = 112, C₁₂ = 22.9, C₄₄ = 41.0.", "A polycrystal, by Hill's mean: bulk modulus 52.5 GPa, shear modulus 42.3 GPa, Young's modulus 100 GPa, Poisson's ratio 0.18."]}, "run_times": {"this_calculation": ["The learned potential PET-OMat, finite-difference Hessian to precondition DFT's relaxation, 3 runs (38 atoms): 10 to 13 s each on 4 vCPUs (Intel Xeon), summing to 36 s.", "VASP, revTPSS relaxation in a fixed cell for the elastic constants, 3 runs (38 atoms, 32 k-points): from 12 min (2 steps) to 30 min (4 steps) on 16 vCPUs (AMD EPYC), summing to 69 min.", "Together these used 19 vCPU-hours."]}}